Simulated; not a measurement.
{"formula": "V6CS2", "space_group": "C2/m", "property": "electric field gradients and quadrupole couplings", "method": {"name": "r²SCAN", "program": "dft", "known_error": "In our tests on 74 crystals, 83 quadrupole couplings of various elements lay typically 10% from the measured ones, and within 25% four times in five, though small ones can be far off."}, "notes": ["The gradients are for atoms at rest. Vzz is the tensor's principal value of largest size. A coupling is the size of eQVzz/h, for the isotope's tabulated quadrupole moment Q (Stone, IAEA, INDC(NDS)-0833, 2021). A site's number counts its element's sites in the structure's order."], "caution": "Some of these results are doubtful; see the notes after them.", "values": {"sites": {"V1": {"Vzz_1e21_V_per_m2": -5.33, "asymmetry": 0.42, "Vzz_axis": "towards a neighbouring C", "isotope": "51V", "quadrupole_coupling_size_MHz": 6.7, "highest_NQR_line_MHz": 1.41}, "V2": {"Vzz_1e21_V_per_m2": -1.48, "asymmetry": 0.3, "Vzz_axis": "at 85° to its shortest bond (to S)", "isotope": "51V", "quadrupole_coupling_size_MHz": 1.87, "highest_NQR_line_MHz": 0.396}, "V3": {"Vzz_1e21_V_per_m2": 0.62, "asymmetry": 0.67, "Vzz_axis": "along b", "isotope": "51V", "quadrupole_coupling_size_MHz": 0.777, "highest_NQR_line_MHz": 0.159}, "C": {"Vzz_1e21_V_per_m2": 0.43, "asymmetry": 0.13}, "S": {"Vzz_1e21_V_per_m2": 1.87, "asymmetry": 0.99, "isotope": "33S", "quadrupole_coupling_size_MHz": 3.13, "highest_NQR_line_MHz": 1.81}}}, "structure": {"cell": {"a": 9.848, "b": 3.068, "c": 7.038, "beta": 90.71}, "sites": [["V", "4i", 0.0439, 0, 0.7144], ["V", "4i", 0.3521, 0, 0.5671], ["V", "4i", 0.3732, 0, 0.9472], ["C", "2a", 0, 0, 0], ["S", "4i", 0.2667, 0, 0.2433]], "relaxed_in": "r²SCAN", "starting_structure": "a calculated one from the Alexandria database"}, "ground_state": {"method": "r²SCAN", "program": "dft", "energy_above_hull_meV_per_atom": 94, "magnetic_order": "none"}, "notes_on_the_results": {"notes": ["By Löwdin's projections, V1's d orbitals hold 3.99 electrons, and dxy + dx²−y² − (dxz + dyz)/2 − dz² is −0.06, with z along the axis of Vzz; V2's d orbitals hold 4.12 electrons, and dxy + dx²−y² − (dxz + dyz)/2 − dz² is −0.10, with z along the axis of Vzz; V3's d orbitals hold 4.06 electrons, and dxy + dx²−y² − (dxz + dyz)/2 − dz² is +0.14, with z along the axis of Vzz. These counts move charge from anions to cations, so they compare only between sites with like neighbours, and to about 0.03 electron. A positive imbalance makes Vzz more positive, but uneven p orbitals, which aren't counted, often outweigh it.", "At C and S, a coarser mesh of k-points may change the gradient by up to a quarter, or by 0.04 × 10²¹ V/m² where it is small.", "Where the asymmetry is near 1, Vzz's sign and axis say little."]}, "run_times": {"this_property": ["r²SCAN single point with electric field gradients, 2 runs (9 atoms): 16 s (1,764 k-points) and 41 s (3,888 k-points) on 16 vCPUs (AMD EPYC).", "r²SCAN single point (9 atoms, 864 k-points): 13 s on 16 vCPUs (AMD EPYC).", "Together these used 19 vCPU-minutes."]}}